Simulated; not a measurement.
{"formula": "NiCu5Zn2", "space_group": "P4/mmm", "property": "plasma frequency and Fermi velocity", "method": {"name": "r²SCAN", "program": "The DFT code and BoltzTraP2 26.3.1", "known_error": "In our tests on 28 metals, its plasma frequencies missed the measured ones by 13% in the median and were mostly too high, most of all in the magnets Fe and FeSn, at 1.7 and 2.6 times the measured."}, "notes": ["BoltzTraP2 interpolated the bands from 1330 irreducible k-points. The sums over the Fermi surface are at 300 K, without spin–orbit coupling. The plasma frequency is Drude's, unscreened. All electrons are taken to have one mean free path λ, which isn't calculated. Correlations that make electrons heavier are left out."], "caution": "The crystal's structure or ground state is in some doubt; see the notes after the results.", "structure": {"cell": {"a": 3.608, "c": 7.201}, "sites": [["Ni", "1a", 0, 0, 0], ["Cu", "1d", 0.5, 0.5, 0.5], ["Cu", "4i", 0, 0.5, 0.2481], ["Zn", "1b", 0, 0, 0.5], ["Zn", "1c", 0.5, 0.5, 0]], "relaxed_in": "r²SCAN", "starting_structure": "a calculated one from the Open Quantum Materials Database"}, "values": {"plasma_frequency_eV": 7.42, "rms_fermi_velocity_1e5_m_per_s": 8.37, "resistivity_times_mean_free_path_1e-16_ohm_m2": 7.71, "lowest_plasma_frequency_eV": 7.11, "highest_plasma_frequency_eV": 7.57, "resistivity_times_mean_free_path_along_best_axis_1e-16_ohm_m2": 7.58, "resistivity_times_mean_free_path_along_worst_axis_1e-16_ohm_m2": 7.97}, "ground_state": {"method": "r²SCAN", "program": "dft", "energy_above_hull_meV_per_atom": 23, "magnetic_order": "none"}, "notes_on_the_results": {"notes": ["The plasma frequency is 7.57 eV in the ab plane and 7.11 along c, with a root mean square of 7.42. On their own k-mesh, these sums have 0.35 states per eV and atom at the Fermi level.", "The resistivity times λ is 7.58 × 10⁻¹⁶ Ω m² in the ab plane and 7.97 along c, with a harmonic mean of 7.71.", "The remaining notes are on the crystal's structure and ground state.", "The crystal's relaxation moved far from the starting structure.", "Another structure of this formula, one from Alexandria in space group Pbam, lies 14 meV per atom below the crystal."]}, "run_times": {"this_property": ["r²SCAN single point with band energies, 2 runs (8 atoms, 486 k-points): 26 s (bands at 90 k-points) and 41 s (bands at 216 k-points) on 4 vCPUs (Intel Xeon).", "r²SCAN single point with band energies, 6 runs (8 atoms, 486 k-points): from 9 s (bands at 320 k-points) to 37 s (bands at 665 k-points) on 16 vCPUs, summing to 1.9 min.", "BoltzTraP2, band interpolation and Boltzmann transport, 4 runs (8 atoms, 6 bands): from 15 s (90 irreducible k-points) to 24 s (1,330 irreducible k-points) on 4 vCPUs (AMD EPYC), summing to 77 s.", "Together these used 40 vCPU-minutes."]}}